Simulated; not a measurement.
{"formula": "Fe7Ga12", "space_group": "P-1", "property": "magnetic ground state among collinear orders", "method": {"name": "r²SCAN", "program": "dft", "known_error": "On metals of V to Ni other than oxides and halides in our tests, it told rightly whether a magnet has a net moment or is an antiferromagnet in 82 of 96, made strong magnets' net moments 14% too large on average, and gave moments to 13 of 22 that have no magnetic order. Its competing phases and elements may have used any of our builds. Put on one zero, their energies agreed within 0.13 meV per atom in nine of ten, but about one magnetic run in fifty ended in another state."}, "notes": ["The moments are spins alone, and a site's is that within a sphere whose radius is about 0.4 of its atom's shortest bond.", "A label such as Fe1 counts that element's sites, in the structure's order.", "Moments that are too large can reverse the polarisation's sign, as they do in iron.", "r²SCAN puts the magnetic metals Cr, Fe and Co too low in energy beside many of their compounds, so one that has been made can seem unstable, most of all where that element is among its competing phases.", "In our tests r²SCAN made most magnetic metals' net moments too large, a few by over half. A weak moment can be several times too large, and even a large one may not be real."], "caution": "Some of these results are doubtful; see the notes after them.", "structure": {"cell": {"a": 4.972, "b": 6.224, "c": 8.885, "alpha": 88.4, "beta": 78.01, "gamma": 82.71}, "sites": [["Fe", "1a", 0, 0, 0], ["Fe", "2i", 0.087, 0.362, 0.098], ["Fe", "2i", 0.2335, 0.5254, 0.5899], ["Fe", "2i", 0.4398, 0.8317, 0.4311], ["Ga", "2i", 0.0948, 0.1822, 0.5027], ["Ga", "2i", 0.2191, 0.2831, 0.821], ["Ga", "2i", 0.2755, 0.8662, 0.7213], ["Ga", "2i", 0.2751, 0.9953, 0.2007], ["Ga", "2i", 0.2949, 0.5106, 0.3035], ["Ga", "2i", 0.3807, 0.6901, 0.9822]], "relaxed_in": "r²SCAN", "starting_structure": "a guess, made by putting other elements into another crystal's structure, and relaxing or resizing it with learned potentials"}, "values": {"magnetic_order": "ferromagnetic", "kind_of_order_is_decided_in_this_method": false, "net_moment_μB_per_formula_unit": 15.07, "magnetisation_T": 0.66, "site_moments_μB": {"Fe1": 2.21, "Fe2": 2.39, "Fe3": 2.48, "Fe4": 2.41, "Ga1": -0.07, "Ga2": -0.07, "Ga3": -0.05, "Ga4": -0.06, "Ga5": -0.07, "Ga6": -0.05}, "spin_polarisation_at_fermi_level_percent": -41, "list_of_orders": [{"order": "parallel spins", "energy_meV_per_magnetic_atom": 0}, {"order": "spins opposed in none of the Fe3–Fe4 pairs at 2.53 Å, none of the Fe1–Fe2 pairs at 2.56 Å, none of the Fe2–Fe3 pairs at 2.95 Å and all of the Fe3–Fe3 pairs at 3.13 Å", "energy_meV_per_magnetic_atom": 6.5}, {"order": "spins opposed in none of the Fe3–Fe4 pairs at 2.53 Å, none of the Fe1–Fe2 pairs at 2.56 Å, all of the Fe2–Fe3 pairs at 2.95 Å and all of the Fe3–Fe3 pairs at 3.13 Å", "energy_meV_per_magnetic_atom": 28}, {"order": "spins opposed in all of the Fe3–Fe4 pairs at 2.53 Å, none of the Fe1–Fe2 pairs at 2.56 Å, none of the Fe2–Fe3 pairs at 2.95 Å and all of the Fe3–Fe3 pairs at 3.13 Å", "energy_meV_per_magnetic_atom": 133}]}, "ground_state": {"method": "r²SCAN", "program": "dft", "energy_above_hull_meV_per_atom": 50}, "notes_on_the_results": {"notes": ["By their coarse meshes of k-points, the list's energies can be several meV off.", "The polarisation is averaged over about 0.1 eV, and is negative since it favours the minority spin.", "The magnetic order is undecided, since the lowest states are too close to rank with confidence. One of them has opposed spins and no net moment, and the values are for another.", "This is the lowest state found from 46 collinear starts. The list's distances and energies, per Fe, are from rougher runs with fewer k-points, on the structure relaxed from parallel spins. With the two compared states relaxed and with the full k-points, the best other state lies 3.0 meV per Fe higher. The list leaves out further states, from +35 up."]}}